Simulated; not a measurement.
{"formula": "Ag3ReI2Br6", "space_group": "C2/m", "property": "band gap", "method": {"name": "HSE06, without phonons or spin–orbit coupling", "program": "dft", "known_error": "In our tests HSE06 and r²SCAN disagreed on which magnets are half-metals, as on Co₂MnSi and Co₂FeSi, and we have no test of one spin's gap against measurement."}, "notes": ["HSE06 exaggerates a metal's splitting of the spins, and can make a half-metal of one that really has no such gap, or no moments.", "The calculation keeps the crystal's symmetry, so it could miss a gap that needs orbitals or charges to order, or atoms to pair.", "Spin–orbit coupling, which is left out, can open a gap in a partly filled 4d or 5d shell.", "The remaining notes are on the crystal's structure and ground state.", "Without a U, r²SCAN+rVV10 can turn an insulating oxide or halide with moments into a metal.", "The magnetic orders were compared without spin–orbit coupling, which is strong on Re, and can change which is lowest.", "r²SCAN+rVV10 can give a metal moments that are too large, or that the real one lacks, and can choose the wrong order."], "values": {"band_gap_eV": 0.0, "gap_of_one_spin_eV": 1.69}, "structure": {"cell": {"a": 14.545, "b": 7.723, "c": 6.096, "beta": 92.69}, "sites": [["Ag", "2a", 0, 0, 0], ["Ag", "4f", 0.25, 0.25, 0.5], ["Re", "2d", 0, 0.5, 0.5], ["I", "4i", 0.1803, 0, 0.2079], ["Br", "4i", 0.3667, 0, 0.742], ["Br", "8j", 0.0775, 0.2691, 0.7312]], "relaxed_in": "r²SCAN+rVV10", "starting_structure": "a calculated one from the Alexandria database"}, "ground_state": {"method": "r²SCAN+rVV10", "program": "dft", "energy_above_hull_meV_per_atom": 18, "band_gap_eV": 0.0, "band_gap_with_spin_orbit_eV": 0.0, "magnetic_order": "ferromagnetic"}, "notes_on_the_results": {"notes": ["It is a half-metal in HSE06: the minority spin has a gap of 1.69 eV, with the Fermi level about 0.2 eV above the gap's lower edge.", "In r²SCAN+rVV10 it isn't a half-metal.", "The remaining notes are on the crystal's structure and ground state.", "The ground state's Fermi level lies about 0.5 eV below a gap of about 0.4 eV, with 1 hole between them for every 12 atoms."]}, "run_times": {"this_property": ["HSE06 single point with band energies (12 atoms, 48 k-points, bands at 8 k-points, spin-polarised): 1.7 min on 16 vCPUs (Intel Xeon).", "HSE06 single point with band energies (12 atoms, 48 k-points, bands at 8 k-points, spin-polarised): 93 s on 32 vCPUs (Intel Xeon).", "PBEsol+U single point, 6 runs (12 atoms, 9 k-points, spin-polarised): 9 to 12 s each on 4 vCPUs (Intel Xeon), summing to 65 s.", "PBEsol+U search for the lowest filling of the orbitals (12 atoms, 9 k-points, spin-polarised, light settings): 8 s on 4 vCPUs (Intel Xeon).", "Together these used 82 vCPU-minutes."]}}